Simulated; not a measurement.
{"formula": "La2IrPdP2O2", "space_group": "P-4m2", "property": "orbital make-up of the electronic states", "method": {"name": "r²SCAN, with Löwdin's projections of the states", "program": "our DFT code", "known_error": "In our tests on 61 crystals, our DFT code and VASP agreed within 0.05 eV on a centre and 1 point on a share nine times in ten, but another choice of orbitals often changes a share by 10 to 60% of itself, and typically moves a centre by 0.1 eV, or by 0.3 for an early metal's d and 0.7 for a metal's p."}, "notes": ["Our DFT code projects the states on free atoms' orbitals, made orthogonal by Löwdin's method, and our own script averages over energy, so counts and shares are approximate.", "A shell's centre is the mean energy of the middle 80% of its filled states, over all its element's atoms, and its marks are the means around their 10% and 90% points. Its count includes its share of the bonds, so a formally empty shell has one too.", "What a shell has below the lowest energy that is counted, as in the 2s bands of N, O and F, is left out, so its count can be short.", "Energies are from the Fermi level, and states are counted down to −12 eV. A shell may have gaps between its marks, so its centre is a mean and needn't be a level. Weight in a distant band can pull a mark far out, and the centre too.", "Densities of states are of both spins, and are converged to about 5%, except beside narrow peaks and in dips. Those at the Fermi level are averaged over about 0.1 eV, so beside a steep edge they take in its tail.", "The rest of the states lies in shells that aren't named, such as most elements' outer s, or in no orbital, as between the atoms. Most metals' empty p shells aren't projected on, so their neighbours' counts and shares take in part of that weight.", "The d shell of La is wide enough to take in part of the neighbours' states, so its weight in the filled states and at the Fermi level can be too high.", "The f shell of La is empty in the free atom, so its count is mixed in from other states, and its weight in the filled states and at the Fermi level depends much on the projection.", "These states are calculated without spin–orbit coupling, which would split Ir 5d."], "values": {"filled_shells": {"La 5d": {"electrons_per_atom": 1.4, "centre_eV": -4.38, "lower_mark_eV": -5.9, "upper_mark_eV": -1.6}, "La 4f": {"electrons_per_atom": 0.2, "centre_eV": -3.54, "lower_mark_eV": -4.9, "upper_mark_eV": -0.9}, "Ir 5d": {"electrons_per_atom": 8.0, "centre_eV": -3.74, "lower_mark_eV": -6.3, "upper_mark_eV": -1.1}, "Pd 4d": {"electrons_per_atom": 9.1, "centre_eV": -4.43, "lower_mark_eV": -6.4, "upper_mark_eV": -2.1}, "P 3p": {"electrons_per_atom": 3.6, "centre_eV": -4.6, "lower_mark_eV": -6.7, "upper_mark_eV": -1.1}, "O 2p": {"electrons_per_atom": 4.7, "centre_eV": -4.23, "lower_mark_eV": -5.0, "upper_mark_eV": -3.3}}, "states_at_the_fermi_level_per_eV_per_atom": 0.44, "mean_states_per_eV_per_atom_in_ranges_from_the_fermi_level": {"−1.5 to 0 eV": 0.24, "−0.3 to 0 eV": 0.36, "0 to 0.3 eV": 0.43, "0 to 1.5 eV": 0.39}, "shares_at_the_fermi_level_percent": {"Ir 5d": 33, "P 3p": 30, "Pd 4d": 14, "La 5d": 10, "La 4f": 3, "O 2p": 2, "the rest": 8}, "states_at_the_fermi_level_per_eV_per_atom_of_its_element": {"La 5d": 0.18, "La 4f": 0.05, "Ir 5d": 1.18, "Pd 4d": 0.5, "P 3p": 0.54, "O 2p": 0.03}}, "structure": {"cell": {"a": 4.117, "c": 8.403}, "sites": [["La", "2g", 0, 0.5, 0.3572], ["Ir", "1a", 0, 0, 0], ["Pd", "1b", 0.5, 0.5, 0], ["P", "2g", 0, 0.5, 0.8583], ["O", "1c", 0.5, 0.5, 0.5], ["O", "1d", 0, 0, 0.5]], "relaxed_in": "r²SCAN", "starting_structure": "a calculated one from the Open Quantum Materials Database"}, "ground_state": {"method": "r²SCAN", "program": "our DFT code", "energy_above_hull_meV_per_atom": 46, "magnetic_order": "none"}, "notes_on_the_results": {"notes": ["Within 1.5 eV of the Fermi level the density of states, per eV and atom and averaged over about 0.1 eV, is highest (0.56) at +0.85 eV. It stays above half of that from −0.58 to +1.13 eV. Within 1.5 eV of the Fermi level it is lowest (0.078) at −1.30 eV."]}, "run_times": {"this_property": ["Our DFT code, r²SCAN single point with density of states (8 atoms, 405 k-points, 2,048-point k-mesh for the density of states): 20 s on 16 vCPUs (AMD EPYC)."]}}